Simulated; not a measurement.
{"formula": "Sr2Pd5Si3", "space_group": "Ibam", "property": "electric field gradients and quadrupole couplings", "method": {"name": "r²SCAN", "program": "our DFT code", "known_error": "In our tests on 74 crystals, 83 quadrupole couplings of various elements lay typically 10% from the measured ones, and within 25% four times in five, though small ones can be far off."}, "notes": ["The gradients are for atoms at rest. Vzz is the tensor's principal value of largest size. A coupling is the size of eQVzz/h, for the isotope's tabulated quadrupole moment Q (Stone, IAEA, INDC(NDS)-0833, 2021). A site's number counts its element's sites in the structure's order."], "caution": "Some of these results are doubtful; see the notes after them.", "structure": {"cell": {"a": 9.528, "b": 12.553, "c": 6.359}, "sites": [["Sr", "8j", 0.247, 0.3676, 0], ["Pd", "4a", 0, 0, 0.25], ["Pd", "8g", 0, 0.2288, 0.25], ["Pd", "8j", 0.125, 0.6091, 0], ["Si", "4b", 0.5, 0, 0.25], ["Si", "8j", 0.1208, 0.1206, 0]], "relaxed_in": "r²SCAN", "starting_structure": "a calculated one from the Alexandria database"}, "values": {"sites": {"Sr": {"Vzz_1e21_V_per_m2": 1.32, "asymmetry": 0.95, "isotope": "87Sr", "quadrupole_coupling_size_MHz": 9.73, "highest_NQR_line_MHz": 1.5}, "Pd1": {"Vzz_1e21_V_per_m2": 9.71, "asymmetry": 0.76, "Vzz_axis": "along a", "isotope": "105Pd", "quadrupole_coupling_size_MHz": 155, "highest_NQR_line_MHz": 42.6}, "Pd2": {"Vzz_1e21_V_per_m2": 9.09, "asymmetry": 0.24, "Vzz_axis": "along a", "isotope": "105Pd", "quadrupole_coupling_size_MHz": 145, "highest_NQR_line_MHz": 43.1}, "Pd3": {"Vzz_1e21_V_per_m2": -3.16, "asymmetry": 0.14, "Vzz_axis": "at 82° to its shortest bond (to Si)", "isotope": "105Pd", "quadrupole_coupling_size_MHz": 50.4, "highest_NQR_line_MHz": 15.1}, "Si1": {"Vzz_1e21_V_per_m2": null}, "Si2": {"Vzz_1e21_V_per_m2": -1.45, "asymmetry": 0.43}}}, "ground_state": {"method": "r²SCAN", "program": "our DFT code", "energy_above_hull_meV_per_atom": 41, "magnetic_order": "none"}, "notes_on_the_results": {"notes": ["In 10²¹ V/m², Vzz comes out as +0.26 (asymmetry 0.64) at Si1. That isn't given as a value, since it changes much with the k-points.", "By Löwdin's projections, Pd1's d orbitals hold 9.28 electrons, and dxy + dx²−y² − (dxz + dyz)/2 − dz² is −0.11, with z along the axis of Vzz; Pd2's d orbitals hold 9.33 electrons, and dxy + dx²−y² − (dxz + dyz)/2 − dz² is −0.03, with z along the axis of Vzz; Pd3's d orbitals hold 9.28 electrons, and dxy + dx²−y² − (dxz + dyz)/2 − dz² is −0.06, with z along the axis of Vzz. These counts move charge from anions to cations, so they compare only between sites with like neighbours, and to about 0.03 electron. A positive imbalance makes Vzz more positive, but uneven p orbitals, which aren't counted, often outweigh it.", "The gradient at Pd1, Pd2 and Pd3 is what is left of large parts that cancel. In our repeats of gradients over 0.3 × 10²¹ V/m² that passed our other checks, our DFT code's and VASP's sizes differed by over a quarter at 3 of 36 sites of Pd and 12 of 55 of Pt.", "At Sr and Si2, a coarser mesh of k-points may change the gradient by up to a quarter, or by 0.04 × 10²¹ V/m² where it is small.", "Where the asymmetry is near 1, Vzz's sign and axis say little."]}, "run_times": {"this_property": ["Our DFT code, r²SCAN single point with electric field gradients, 2 runs (20 atoms): 21 s (256 k-points) and 34 s (576 k-points) on 16 vCPUs.", "Our DFT code, r²SCAN single point (20 atoms, 256 k-points): 25 s on 16 vCPUs (AMD EPYC).", "Together these used 21 vCPU-minutes."]}}